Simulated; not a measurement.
{"formula": "Li3NiCoMnO6", "space_group": "C2", "property": "the electronic and static permittivities, Born charges and optical vibrations at Γ", "method": {"name": "the dielectric response, starting from the crystal as relaxed in r²SCAN+D3", "program": "our DFT code", "run_in": "r²SCAN+D3, with HSE06's ε∞", "as_run": ["Our DFT code calculated the vibrations at Γ and the Born charges in r²SCAN+D3, from the forces and the Berry phases with atoms moved, for the relaxed crystal, in its magnetic order. Perturbation theory here doesn't take that functional with spin, so the electronic permittivity is HSE06's, on the same structure. In our tests HSE06's electronic permittivity was 5% below the measured one in MnO, and 7 to 25% below PBEsol+U's in four oxides."], "by_quantity": ["birefringence: HSE06, on the structure from r²SCAN+D3, of the electrons alone, at long wavelengths; in size", "electronic permittivity: HSE06, on the structure from r²SCAN+D3", "refractive index: HSE06, on the structure from r²SCAN+D3, of the electrons alone, at long wavelengths"], "in_general": "Perturbation theory gives the electronic permittivity and, except in most magnets, the Born charges. Where it can't take the ground state's functional, another stands in. Harmonic vibrations give the ions' part. Against measurements, r²SCAN's electronic permittivity was typically 5% off (HSE06's 2%), at worst 31% high or 66% low, and the top frequency 3%. Across 120 crystals, r²SCAN's static permittivity was typically 4% off below 20, and 21% above. Our DFT code gives the electrons' response and force constants. A repeat uses VASP. Our own scripts take slopes where runs give only forces or Berry phases, impose symmetry and sum rules, find the modes, and apply Gonze and Lee's formulas.", "caveats": ["The real crystal has Ni, Co and Mn mixed on one site. This is an ordered model of it."]}, "notes": ["Our DFT code calculated the vibrations at Γ and the Born charges in r²SCAN+D3, from the forces and the Berry phases with atoms moved, for the relaxed crystal, in its magnetic order. Perturbation theory here doesn't take that functional with spin, so the electronic permittivity is HSE06's, on the same structure. In our tests HSE06's electronic permittivity was 5% below the measured one in MnO, and 7 to 25% below PBEsol+U's in four oxides."], "values": {"electronic_permittivity": "4.84 (in HSE06, on the structure from r²SCAN+D3)", "static_permittivity": 14.4, "refractive_index": "2.2 (in HSE06, on the structure from r²SCAN+D3)", "birefringence": "0.452 (in HSE06, on the structure from r²SCAN+D3)", "lowest_optical_vibration_at_Γ_in_cm⁻¹": "193 (in r²SCAN+D3)", "highest_vibration_at_Γ_without_the_longitudinal_shift_in_cm⁻¹": "616 (in r²SCAN+D3)", "highest_vibration_at_Γ_with_the_longitudinal_shift_in_cm⁻¹": 712}, "structure": {"cell": {"a": 4.933, "b": 8.512, "c": 4.968, "beta": 109.44}, "sites": [["Li", "2a", 0, 0, 0], ["Li", "2a", 0, 0.3307, 0], ["Li", "2a", 0, 0.6702, 0], ["Ni", "2b", 0, 0.1665, 0.5], ["Co", "2b", 0, 0.8328, 0.5], ["Mn", "2b", 0, 0.499, 0.5], ["O", "4c", 0.2239, 0.6647, 0.7275], ["O", "4c", 0.2473, 0.4908, 0.2763], ["O", "4c", 0.2508, 0.3428, 0.7261]], "relaxed_in": "r²SCAN+D3", "starting_structure": "a calculated one from the Materials Project"}, "notes_on_the_results": {"notes": ["Electronic permittivity ε∞, with the ions held: 5.43 along b, and from 3.58 to 5.50 in the plane of a and c, with a mean of 4.84. Well below the gap and above the vibrations, the mean gives a refractive index of 2.200, and the birefringence is 0.452.", "Born charges in e, as means over directions, with their range over an element's sites: Li +1.29 to +1.30, Ni +1.78, Co +2.08, Mn +4.05, O −2.00 to −1.95.", "Static permittivity, with the ions free and the cell held: 15.5 along b, and from 10.6 to 17.0 in the plane of a and c, with a mean of 14.4. Of the 9.54 that the ions add to the mean, 1.64 comes from the vibration at 228 cm⁻¹ (kinetic energy 88% Li), 1.16 from that at 249 cm⁻¹ (91% Li) and 0.79 from that at 455 cm⁻¹ (51% Li and 45% O). The lowest vibration that adds 0.1 or more is at 193 cm⁻¹ (63% Ni, 13% O and 11% Mn), and adds 0.45. The polar vibrations' mean frequency, weighted by what each adds and taken over inverse squares, is 310 cm⁻¹.", "Optical vibrations at Γ, without the longitudinal shift, run from 193 to 616 cm⁻¹, and number 33. The lowest one's kinetic energy is 63% Ni, 13% O and 11% Mn, and the highest one's 100% O. With the field that a long polar wave brings, the highest frequency in any direction is 712 cm⁻¹, and that vibration's kinetic energy is 64% O and 18% Mn.", "For comparison, the crystal was relaxed again and calculated wholly in PBEsol, with a U of 3.32 eV on Co, 3.9 eV on Mn and 6.2 eV on Ni, without dispersion forces. Its volume there is 2.1% larger. That gives a mean electronic permittivity of 5.74 and a static one of 16.0, with the lowest vibration at 187 cm⁻¹."]}, "run_times": {"this_calculation": ["Our DFT code, r²SCAN+D3 finite-difference Γ-point phonons with their ground state (24 atoms, 80 k-points, spin-polarised): 52 min on 16 vCPUs (AMD EPYC).", "Our DFT code, r²SCAN+D3 single point with Berry-phase polarisation, 37 runs (24 atoms, 144 k-points, spin-polarised): 87 s to 4.5 min each on 16 vCPUs, summing to 73 min.", "Our DFT code, HSE06 single point (24 atoms, 18 k-points, spin-polarised): 27 s on 16 vCPUs (AMD EPYC).", "Our DFT code, HSE06 DFPT permittivity and Born charges with their ground state (24 atoms, 18 k-points, spin-polarised): 20 min on 16 vCPUs (AMD EPYC).", "Our DFT code, PBEsol+U single point (24 atoms, 48 k-points, spin-polarised): 20 s on 4 vCPUs (AMD EPYC).", "Our DFT code, PBEsol+U single point (24 atoms, 224 k-points, spin-polarised): 24 s on 16 vCPUs (AMD EPYC).", "Our DFT code, PBEsol+U relaxation (24 atoms, 48 k-points, spin-polarised, 6 steps): 11 s on 16 vCPUs (AMD EPYC).", "Our DFT code, PBEsol+U single point with band energies, 3 runs (24 atoms, 224 k-points, spin-polarised): from 21 s (bands at 10 k-points) to 34 s (bands at 124 k-points) on 16 vCPUs (AMD EPYC), summing to 80 s.", "Our DFT code, PBEsol+U DFPT Γ-point phonons, permittivity and Born charges with their ground state (24 atoms, 80 k-points, 320-point k-mesh for the field's response in a reduced basis, spin-polarised): 38 min on 16 vCPUs (AMD EPYC).", "Together these used 49 vCPU-hours."]}}